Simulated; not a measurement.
{"formula": "RuP4", "space_group": "C2/c", "property": "Bader charges", "method": {"name": "r²SCAN, with Bader's analysis of the density", "program": "our DFT code", "known_error": "In our tests on over 100 crystals, our DFT code's and VASP's mean charges of an element differed by 0.01 e in the median, and by about 0.3 e at most, in perchlorates, where our DFT code's match a calculation with all the electrons."}, "notes": ["Sites are numbered by element in the order of the structure's list, and are given only where an element's atoms differ by 0.05 e or more.", "A Bader charge is not an oxidation state: in a salt it's usually smaller, and in an alloy it also counts how the atoms share the space.", "Our own script averages the atoms' charges, and gives any maximum of the density on a bond between two like atoms of a non-metal or metalloid to those atoms."], "caution": "The crystal's structure or ground state is in some doubt; see the notes after the results.", "values": {"mean_charges_e": {"Ru": 0.19, "P": -0.05}, "charges_of_unlike_sites_e": {"P1": -0.05, "P2": -0.04, "P3": -0.01, "P4": -0.08}, "mean_basin_volumes_Å3": {"Ru": 15.2, "P": 16.1}}, "structure": {"cell": {"a": 5.175, "b": 10.785, "c": 11.419, "beta": 89.77}, "sites": [["Ru", "4c", 0.25, 0.25, 0], ["Ru", "4e", 0, 0.0726, 0.25], ["P", "8f", 0.044, 0.0892, 0.454], ["P", "8f", 0.066, 0.401, 0.4743], ["P", "8f", 0.1948, 0.422, 0.2851], ["P", "8f", 0.1967, 0.2652, 0.7894]], "relaxed_in": "r²SCAN", "starting_structure": "a calculated one from the Open Quantum Materials Database"}, "ground_state": {"method": "r²SCAN", "program": "our DFT code", "energy_above_hull_meV_per_atom": 21, "magnetic_order": "none"}, "notes_on_the_results": {"notes": ["The remaining notes are on the crystal's structure and ground state.", "The crystal lies 21 meV per atom above another structure of this formula, a measured one (COD 1534314) in space group P-1.", "At its size, the gap in r²SCAN is typically 20 to 40% too narrow, by our tests, and can be under half the real one."]}, "run_times": {"this_property": ["Our DFT code, r²SCAN single point with Bader charges (20 atoms, 147 k-points): 27 s on 16 vCPUs (Intel Xeon)."]}}